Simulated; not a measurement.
{"formula": "Ba2LaPuO6", "space_group": "P2_1/c", "property": "magnetic ordering temperature, exchange couplings and magnons", "method": {"name": "r²SCAN+U (U = 1 eV on Pu) fit to collinear orders' energies, with a classical Monte Carlo", "program": "The DFT code and UppASD 6.0.2", "known_error": "Our tests had too few crystals with such spins to give its error."}, "notes": ["The couplings are from the energies of collinear orders, with the relaxed crystal held. 17 runs were made, in cells of up to 40 atoms. The k-meshes have 16 to 36 points.", "The Curie–Weiss temperature is much rougher than an ordering temperature, and can have the wrong sign where couplings compete.", "With the same couplings, quantum spins S would have mean-field and Curie–Weiss temperatures (S + 1)/S times as large as these classical ones.", "With a U the couplings and magnons may still be too strong. Classical spins order too low, which can hide that in the temperature.", "The remaining notes are on the crystal's structure and ground state.", "r²SCAN+U can choose the wrong magnetic order, or give one to a crystal that really has none."], "caution": "The crystal's structure or ground state is in some doubt; see the notes after the results.", "values": {"neel_temperature_K": null}, "structure": {"cell": {"a": 6.273, "b": 6.278, "c": 10.819, "beta": 125.14}, "sites": [["Ba", "4e", 0.2584, 0.0263, 0.7502], ["La", "2a", 0, 0, 0], ["Pu", "2d", 0.5, 0, 0.5], ["O", "4e", 0.1811, 0.0218, 0.2651], ["O", "4e", 0.2778, 0.7055, 0.0439], ["O", "4e", 0.3442, 0.231, 0.0473]], "relaxed_in": "r²SCAN+U (U = 1 eV on Pu)", "starting_structure": "a calculated one from the Alexandria database"}, "ground_state": {"method": "r²SCAN+U", "program": "dft", "energy_above_hull_meV_per_atom": 0, "magnetic_order": "antiferromagnetic"}, "notes_on_the_results": {"notes": ["Because of the f moments of Pu, none of the figures below is given as a value.", "They are fitted to E = −Σ J e·e over pairs of unit vectors, so a positive J favours parallel spins. There are 6 couplings, out to 8.9 Å, which take in those of longer bonds. Of the couplings, 1 is too small to tell from none, and taken as none. The fit has no separate term for one bond within that reach, at 8.87 Å, so its coupling is either missing or taken in by others. The fit misses the energies by 0.00 meV per spin, where those energies span 1.6 meV per spin. The spins are Pu 3.0 μB, by the orders' net moments. Spin–orbit coupling is left out, and the functional describes the f moments of Pu badly, so what follows may be far from the truth.", "The chief couplings in meV, each with the first atom's number of such neighbours and how their spins lie: Pu–Pu −0.02 (2 at 6.28 Å, opposed), −0.01 (4 at 6.28 Å, opposed), +0.01 (2 at 6.28 Å, parallel), −0.23 (2 at 8.85 Å, opposed), −0.51 (2 at 8.87 Å, opposed).", "All of one atom's couplings add up to: Pu +1.61 meV. In such a sum each counts as positive where it favours this order. In the model, parallel spins lie 1.6 meV per spin above this order, with the structure held.", "In the model this order is stable against every small turn, so no spiral, canting or other order lies lower.", "In a classical Monte Carlo (UppASD) it orders at 4.1 K, against 6.2 K in mean field. The order's stiffness depends on distant couplings, which stand in for all longer ones, so the Monte Carlo's figure is rough. The Curie–Weiss temperature is −6.0 K for these classical spins.", "Magnons, by UppASD's linear spin-wave theory without anisotropy: their band is 1.1 meV wide, and long waves travel at 0.83 km/s. But the long waves depend too much on distant couplings for that to be given as a value.", "The remaining notes are on the crystal's structure and ground state.", "The ground state's moments on plutonium are the spins alone, without the orbital moments that spin–orbit coupling brings. The real moments on plutonium, and their order, may be quite different, or they may vanish."]}, "run_times": {"this_property": ["r²SCAN+U single point, 16 runs (spin-polarised): from 31 s to 2.4 min (both of those: 40 atoms, 18 k-points) on 16 vCPUs, summing to 18 min.", "r²SCAN+U single point (20 atoms, 36 k-points, spin-polarised): 65 s on 4 vCPUs (AMD EPYC).", "UppASD, classical Heisenberg Monte Carlo temperature scan with the model's ground state and spin waves (4 spins and 24 couplings per cell, supercells of some thousands of spins): 19 s on 16 vCPUs (AMD EPYC).", "Together these used 5.1 vCPU-hours."]}}